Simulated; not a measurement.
{"formula": "K2CoF4", "space_group": "C2/m", "property": "a calculation that gave no result", "of": {"calculation": "a core-hole calculation", "settings": {"element": "K", "functional": "hse06"}}, "method": {"name": "a core-hole calculation in HSE06, for the crystal as relaxed in r²SCAN+U (U = 2.3 eV on Co)", "program": "dft"}, "notes": ["The remaining notes are on the crystal's structure and ground state.", "In our tests on five chlorides and bromides, the gap in r²SCAN with a U was up to 1.5 eV too narrow. We have tested no fluoride, whose gap may be several eV too narrow.", "r²SCAN+U can choose the wrong magnetic order, or give one to a crystal that really has none.", "With a U, an order of the d orbitals can distort a crystal far more than it really does."], "structure": {"cell": {"a": 5.738, "b": 5.749, "c": 7.132, "beta": 113.69}, "sites": [["K", "4i", 0.3528, 0, 0.7103], ["Co", "2a", 0, 0, 0], ["F", "4e", 0.25, 0.25, 0], ["F", "4i", 0.1527, 0, 0.3111]], "relaxed_in": "r²SCAN+U (U = 2.3 eV on Co)", "starting_structure": "a calculated one from the Materials Project"}, "ground_state": {"method": "r²SCAN+U", "program": "dft", "energy_above_hull_meV_per_atom": 0, "magnetic_order": "antiferromagnetic"}, "notes_on_the_results": {"notes": ["The electrons did not reach self-consistency.", "The remaining notes are on the crystal's structure and ground state.", "The crystal's structure is within 0.1 Å of space group I4/mmm.", "The crystal's relaxation began in space group I4/mmm with 7 atoms in the primitive cell, and didn't keep that symmetry."]}, "run_times": {"this_calculation": ["HSE06 single point (14 atoms, 24 k-points, spin-polarised): 4.4 min on 16 vCPUs (AMD EPYC).", "PBEsol+U DFPT permittivity and Born charges with their ground state (14 atoms, 48 k-points, further k-points of its own for the field's response, spin-polarised): 66 s on 16 vCPUs (AMD EPYC).", "pydefect, image-charge correction: 2 s on 4 vCPUs (AMD EPYC).", "HSE06 ΔSCF core-level binding energy from a ground state and a core-hole run, with its SCF unconverged (56 atoms, 6 k-points, spin-polarised): 23 min on 32 vCPUs (Intel Xeon).", "Together these used 14 vCPU-hours."]}}